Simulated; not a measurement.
{"material": "amorphous SiO₂/largely crystalline HfO₂ with an oxide layer of 50% Eu and 50% Zr", "family": "dipole layers between amorphous silica and largely crystalline hafnia", "design": {"dopant": "Zr", "codopant": "Eu", "share": 50}, "added_cations_1e14_per_cm2": {"Eu": 3.63, "Zr": 3.63}, "method": "Learned potentials made this structure. NEP89 quenched the two films, and PET-MAD relaxed them, and then, with every mass set to 25 u, melted the middle of the stack at 5000 K, held it at 3200 K for 4.5 ps, cooled it to 1400 K in 9 ps and then to 100 K, and relaxed it. r²SCAN in VASP at 420 eV (PAW, Γ point, dipole correction) then relaxed it for up to 12 steps, towards 0.12 eV/Å. Atoms tagged 0 stayed where the potentials put them, and those tagged 2 moved as one body. A threshold shift is the vacuum step of a blank, which is the same stack with a layer of HfO₂, less this stack's. The learned potential is poor for open 4f shells, so it melted Y in place of Eu, and only the DFT relaxation tells the two apart. There Eu is trivalent, with its 4f electrons held in the core, so their levels are left out of the gap. Our DFT code has no PAW file of Eu, Gd or Yb with 4f in the core, so VASP calculated these cells. The undoped ones are our DFT code's.", "check_against_measurements": {"summary": "This method missed its check against measured shifts twice. At first, against the stack with no layer, only three of La, Al, Y, Mg and Sc had the right sign, where four were asked. The blank was brought in after that, and Ti, Ta, Sr and three lanthanides were tried, the last with Y standing in for them in the melt. Differences between layers were then 0.32 V off (root mean square), where 0.25 was allowed and predicting no change gives 0.44. Against the blank, ten of the 11 shifts were too negative, and two of the three measured as positive weren't reproduced. The most negative shift was about twice the largest reported for it, and for the four new elements with negative measured shifts, differences were no better than predicting none. So the check supports a large change's direction, and not its size. Most measured doses are unknown, and two values are inferred from abstracts. The other elements, and the gap, thickness and energy, are unchecked.", "properties": {"threshold shift": {"bar": "missed, with differences between layers 0.32 V off, where 0.25 was allowed and predicting no change gives 0.44, and two of three measured positive shifts not reproduced", "least_change_taken_as_resolved": "0.75 V"}}}, "limits": "There is no silicon channel, gate metal or fixed charge, and the layer was put at the interface by hand. The potentials have no explicit long-range electrostatics. PET-MAD's energies favour large dipoles more than r²SCAN's do, so it probably exaggerates differences between layers. The slab's free faces can set its gap. The melt's height is fixed by an assumed volume for each oxide, which the added thickness mostly repeats.", "zero_of_the_shifts": "The blank only adds HfO₂ to HfO₂, which should shift nothing, yet its vacuum step lies 0.26 ± 0.05 V from that of the stack with no layer, for an unknown cause. So the zero of these shifts is unsure by about that much, and those from the blank were mostly more negative than the measured ones.", "cells": 127, "threshold_shift_V": {"mean": -0.274, "standard_error": 0.07}, "added_thickness_angstrom": {"mean": 2.677, "standard_error": 0.025}, "slab_gap_r2SCAN_plus_HSE06_opening_eV": {"mean": 5.097, "standard_error": 0.062}, "energy_per_cation_from_crystalline_oxide_eV": {"mean": 0.098, "standard_error": 0.029}, "single_cells_shifts_V": [1.08, -1.57, 0.17, 0.21, -0.54, -0.71, 0.06, -0.5, -0.06, -0.56, -0.54, -0.32, 1.52, -0.27, -1.66, -0.46, -0.36, -0.68, 0.02, -0.15, -0.48, 0.53, -0.06, -0.78, 1.25, 0.37, -0.26, -1.69, -0.41, -0.35, -0.22, 0.09, -1.46, -1.36, -0.03, -0.59, -1.36, -0.42, 0.81, -0.2, -0.36, 0.62, -0.28, 0.11, -0.15, -0.39, 1.56, -0.14, -0.53, 0.23, -0.48, -0.64, -0.22, -1.31, 1.72, -0.15, -0.25, 0.42, -0.99, -1.45, 1.96, -0.85, -1.29, -0.87, -0.12, -0.55, 0.43, -0.41, -0.3, 0.11, 0.42, 0.4, 0.93, -1.26, -0.06, -0.68, -1.14, -0.92, 0.05, -1.18, 0.37, -0.93, -0.53, 1.2, -0.27, -0.62, -0.15, -0.66, -0.89, -0.31, 0.23, -0.44, 1.47, -0.12, 0.49, -0.19, 0.19, 0.19, -1.35, -1.09, -1.33, 1.68, -0.64, 0.13, -1.91, -0.39, -0.15, -0.97, -1.57, -0.65, -0.81, -0.52, 0.28, -0.98, 0.78, 0.54, -2.72, -0.86, 0.31, 0.07, -1.21, 0.97, -0.52, -0.17, 0.34, -0.27, -0.82], "report": "Means over 127 cells, each ± its standard error. Learned potentials melted, quenched and relaxed them, and r²SCAN relaxed their middles further.\nLeft out: 1 because the gap was under 0.2 eV.\nThreshold shift from the blank: −0.27 ± 0.07 V. Single cells scatter by 0.79 V, with quartiles of −0.70, −0.30 and +0.15 V.\nThat is a dipole of −0.10 ± 0.03 D for each added cation, counted positive where the hafnia's side is positive.\nFrom the stack with no layer, the shift would be −0.01 ± 0.08 V. The check against measurements didn't settle which zero is better.\nFormal ionic charges on the same atoms, with no electronic screening, would give −0.49 ± 0.29 V from the blank.\nNo measured shift was compared for Eu.\nNo measured shift was compared for Zr.\nEu: effective coordination number 5.4, with Eu–O bonds of 2.31 Å. Of its oxygens, 41% also bind Si and 56% Hf. Its depths have a standard deviation of 1.8 Å.\nZr: effective coordination number 5.0, with Zr–O bonds of 2.07 Å. Of its oxygens, 33% also bind Si and 59% Hf. Its depths have a standard deviation of 2.0 Å.\nAgainst the stack with no layer, Si–O–Si bridges change by −2.2 ± 0.2 a cell, and oxygens on just one Si by +4.5 ± 0.4. Against the blank, whose HfO₂ itself opens about two bridges, they change by −0.1 ± 0.2 and +0.4 ± 0.4.\nThickness added to the stack with no layer: +2.68 ± 0.02 Å. The melt was held 2.74 Å taller, by an assumed 37.7 Å³ for each added cation with its oxygen, so this thickness mostly repeats an input.\nGap of the whole slab: 5.10 ± 0.06 eV, against 5.09 in the blank. It is r²SCAN's mean of 3.95 eV, plus the 1.15 eV that HSE06 adds in 4 of the cells.\nIn r²SCAN the highest filled state lies 93% on O, with 26% in the two unmelted outer layers. In r²SCAN the lowest empty state lies 48% on Hf, 28% on Zr, 17% on O, with 43% in the two unmelted outer layers. A state's shares are of its weight inside VASP's PAW spheres, and another division would give other shares.\nEnergy to take in a cation from Eu₂O₃ (space group 206, relaxed in r²SCAN in VASP) and ZrO₂ (space group 14, relaxed in r²SCAN in VASP): +0.10 ± 0.03 eV. It includes what the fast quench leaves in the glass.\nThe learned potential is poor for open 4f shells, so it melted Y in place of Eu, and only the DFT relaxation tells the two apart. The undoped ones are our DFT code's.\nr²SCAN's root mean square force on the melted atoms was 0.35 eV/Å before it relaxed them. The largest force left in a cell has a median of 0.12 eV/Å, and is at most 1.78.", "run_times": ["melt and quench of 2 cells with the learned potential PET-MAD, 64 runs (166 atoms): 3,130 to 5,239 s each on 4 vCPUs (AMD EPYC, Intel Xeon).", "r²SCAN relaxation in VASP, 128 runs (166 atoms): 823 to 12,157 s each on 16 vCPUs (AMD EPYC, Intel Xeon).", "HSE06 single point in VASP, 4 runs (166 atoms): 1,653 to 2,322 s each on 16 vCPUs (AMD EPYC, Intel Xeon)."]}